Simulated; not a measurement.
{"formula": "MnB", "space_group": "Cmcm", "property": "dilute substitutional solute", "of": {"solute": "Al"}, "method": {"name": "r²SCAN supercell, relaxed in a fixed cell and corrected for its strain", "program": "dft", "known_error": "In pure non-magnetic metals, plain r²SCAN missed 22 measured heats of solution by 0.13 eV on average and up to 0.5, 32 changes of volume by 0.6 Å³ and up to 3.8, with transition metals' the worst, and 18 bindings with a vacancy by 0.07 eV and up to 0.2, and all three heats at saturation were 0.3 to 0.7 eV too high; no compound was checked; no magnet was checked in this functional."}, "notes": ["One atom of Al took the place of one of Mn or B in a ferromagnetic supercell of 96 atoms that repeats every 9.7 Å, and the atoms were relaxed in the fixed cell. Each of two unlike sites was calculated.", "The remaining notes are on the crystal's structure and ground state.", "r²SCAN can give a metal moments that are too large, or that the real one lacks, and can choose the wrong order."], "structure": {"cell": {"a": 2.972, "b": 7.625, "c": 2.945}, "sites": [["Mn", "4c", 0, 0.1441, 0.25], ["B", "4c", 0, 0.4316, 0.25]], "relaxed_in": "r²SCAN", "starting_structure": "a calculated one from the Materials Cloud three-dimensional crystals database, as copied in the data set Massive Atomic Diversity"}, "values": {"replaces": "Mn", "heat_of_solution_from_its_element_eV": 0.33, "chemical_potential_of_the_replaced_atom_for_that_heat_from_its_element_eV": -0.82, "heat_of_solution_at_saturation_eV": 0.57, "change_of_volume_Å3_per_solute_atom": 1.2}, "ground_state": {"method": "r²SCAN", "program": "dft", "energy_above_hull_meV_per_atom": 11, "magnetic_order": "ferromagnetic"}, "notes_on_the_results": {"notes": ["Its heat of solution on Mn is 0.33 eV, counted from fcc Al (space group Fm-3m). That is for the growth of the host that favours the solute most, with a chemical potential, counted from the element at 0 K, of −0.82 eV for Mn, in equilibrium with solid MnB₂ from the Materials Project. The heat would be 2.32 eV on B, in the growth that favours each. So those differences needn't be site preferences. The Al prefers the site of Mn to that of B by 2.82 eV where the host is grown poorest in Mn, and the site of Mn to that of B by 1.17 eV where it is poorest in B. At saturation the heat on Mn is 0.57 eV, with chemical potentials, counted from the elements at 0 K, of −0.24 eV for Al and −0.82 eV for Mn, in equilibrium with solid Mn₃AlB₄ (structure by analogy). That heat depends on how stable solid Mn₃AlB₄ really is, for which only a predicted structure was used. The higher the heat at saturation, the less dissolves.", "With the Al on Mn, relaxing moves the nearest atoms: 7 B by 0.06 Å outwards on average. The Al ends 0.06 Å off the site, and as nearest neighbours has 7 B at 2.22 to 2.28 Å and 4 Mn at 2.60 Å. By the cell's stress and the host's bulk modulus, each atom of Al would swell the crystal by 1.2 Å³, or 14% of a mean atom's volume. The Al has next to no moment. It changes the crystal's net moment by −3.11 μB.", "On B the Al would change the volume by +10.5 Å³, and has 2 B at 2.04 Å and 7 Mn at 2.23 to 2.36 Å.", "No site between the atoms was calculated. Each cell was relaxed again after the Al had been pushed 0.3 Å off its place, so that no symmetry could hold it. That gained no more than 0.02 eV. A lower form may still have been missed. Zero-point motion and the entropy of vibrations are left out.", "The remaining notes are on the crystal's structure and ground state.", "The crystal lies 11 meV per atom above another structure of this formula, a measured one (COD 4003013) in space group Pnma."]}, "run_times": {"this_property": ["Choice of a supercell: 4 s on 16 vCPUs (AMD EPYC).", "r²SCAN single point (4 atoms, 4,608 k-points, spin-polarised): 39 s on 16 vCPUs (AMD EPYC).", "r²SCAN single point, 4 runs (spin-polarised): from 32 s (4 atoms, 4,608 k-points) to 6.2 min (96 atoms, 192 k-points) on 16 vCPUs (AMD EPYC), summing to 13 min.", "r²SCAN relaxation in a fixed cell, 6 runs (96 atoms, 3×3×3 k-mesh, spin-polarised): from 1.7 min (4 steps) to 4.3 min (5 steps) on 16 vCPUs (AMD EPYC), summing to 15 min.", "Together these used 7.7 vCPU-hours.", "Its runs, timed or not, include those on the perfect crystal, but not any shared ones behind its elements' energies and its competing phases."]}}